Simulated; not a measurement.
{"formula": "Al6Ge5", "space_group": "R-3c", "property": "core-level shift in X-ray photoemission", "of": {"line": "Al 2p", "reference": "aluminium, in space group 225"}, "method": {"name": "r²SCAN without spin–orbit coupling, with a core electron taken out of one atom in a supercell of 44 atoms, and the valence electrons relaxed (ΔSCF). Our own script subtracts the reference crystal's result", "program": "VASP 6.6.1, with our DFT code and pydefect 0.10.1 for a charged supercell's images", "known_error": "In our tests on 31 lines of mostly covalent crystals with a gap and no oxygen or halogen, it missed the measured shifts by 0.3 eV on average, usually too high, and by about 0.9 in diamond, AlN and ZnS, while in ionic oxides most shifts were about 1 eV too high."}, "notes": ["The hole leaves the supercell charged. The screening part includes a correction of +0.08 eV for its periodic images, with the electrons' permittivity of 26.1 to 29.7 that our DFT code gives in r²SCAN.", "Counted from the valence band's top, as the known error's measurements of such crystals are too, a shift tells as much of that top as of the atom's charge. Counted from the Fermi level, as most spectra are, the line would lie higher by up to that top's real distance from the conduction band. The top is r²SCAN's, whose error differs between kinds of state, so a small shift between two crystals with unlike tops may be the functional's.", "A positive shift is a higher binding energy than the reference's. The initial-state part is from the level's depth in the ground state, and the screening part is positive where the hole is screened less well than in the reference. Satellites, vibrations and surfaces are left out.", "The level's depth is from the crystal's own cell, and the screening part from two runs of the supercell with the same settings, with the hole and without. There the hole's atom is a species of its own, and the others may have softer PAW files.", "The reference was calculated at its measured structure."], "structure": {"cell": {"a": 11.455, "c": 11.666}, "sites": [["Al", "36f", 0.0763, 0.2389, 0.4091], ["Ge", "12c", 0, 0, 0.1436], ["Ge", "18e", 0.35, 0, 0.25]], "relaxed_in": "r²SCAN", "starting_structure": "a calculated one from the Materials Project"}, "values": {"binding_energy_from_the_valence_band_top_eV": 72.85, "binding_energy_shift_eV": 0.15, "initial_state_part_eV": -0.04, "screening_part_eV": 0.19, "counted_from": "the valence band's top", "reference_counted_from": "the Fermi level"}, "ground_state": {"method": "r²SCAN", "program": "our DFT code", "energy_above_hull_meV_per_atom": 47, "magnetic_order": "none"}, "notes_on_the_results": {"notes": ["The remaining notes are on the crystal's structure and ground state.", "At its size, the gap in r²SCAN is typically 20 to 40% too narrow, by our tests, and can be under half the real one."]}, "run_times": {"this_property": ["Our DFT code, r²SCAN DFPT permittivity and Born charges with their ground state (22 atoms, 108 k-points, 384-point k-mesh for the field's response in a reduced basis): 8.0 min on 16 vCPUs (Intel Xeon).", "pydefect, image-charge correction: 1 s on 4 vCPUs (AMD EPYC).", "Its runs, timed or not, include those on its reference."]}}